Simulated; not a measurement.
{"material": "amorphous SiO₂/largely crystalline HfO₂ with an oxide layer of 75% Nb and 25% Ga", "family": "dipole layers between amorphous silica and largely crystalline hafnia", "design": {"dopant": "Ga", "codopant": "Nb", "share": 75}, "added_cations_1e14_per_cm2": {"Ga": 1.81, "Nb": 5.44}, "method": "Learned potentials made this structure. NEP89 quenched the two films, and PET-MAD relaxed them, and then, with every mass set to 25 u, melted the middle of the stack at 5000 K, held it at 3200 K for 4.5 ps, cooled it to 1400 K in 9 ps and then to 100 K, and relaxed it. r²SCAN at 500 eV (PAW, Γ point, dipole correction) then relaxed it for up to 12 steps, towards 0.12 eV/Å. Atoms tagged 0 stayed where the potentials put them, and those tagged 2 moved as one body. The undoped stacks' and crystalline oxides' values were calculated beforehand in the DFT code, with the same PAW files. A threshold shift is the vacuum step of a blank, which is the same stack with a layer of HfO₂, less this stack's.", "check_against_measurements": "This method missed its check: for six elements, differences between mean shifts were 0.32 V off, where 0.25 was allowed and predicting no change gives 0.44. That supports a large change's direction, and not its size. The other quantities are unchecked. No measured shift was compared for Ga. No measured shift was compared for Nb.", "limits": "There is no silicon channel, gate metal or fixed charge, and the layer was put at the interface by hand. The potentials have no explicit long-range electrostatics. PET-MAD's energies favour large dipoles more than r²SCAN's do, so it probably exaggerates differences between layers. The slab's free faces can set its gap. The melt's height is fixed by an assumed volume for each oxide, which the added thickness mostly repeats.", "note": "This is one small glass. Its step scatters from glass to glass by 0.6 to 1.2 V, depending on the layer, so only the mean of many is a prediction. A state's shares are as the DFT code divides it among the atoms, and another division would give other shares.", "zero_of_the_shifts": "The blank only adds HfO₂ to HfO₂, which should shift nothing, yet its vacuum step lies 0.26 ± 0.05 V from that of the stack with no layer, for an unknown cause. So the zero of these shifts is unsure by about that much, and those from the blank were mostly more negative than the measured ones. This layer's mean shift is negative from the blank and positive from the stack with no layer, so the calculation doesn't show which way it moves a threshold.", "threshold_shift_of_all_cells_V": {"mean": -0.053, "standard_error": 0.064, "cells": 125, "mean_from_the_stack_with_no_layer": 0.201}, "left_out_of_the_mean_because": "the gap was under 0.2 eV", "r2SCAN": {"vacuum_step_hafnia_less_silica_eV": -3.212, "slab_gap_eV": 0.065, "highest_filled_state_shares": {"O": 0.96, "Si": 0.02, "Hf": 0.0, "Nb": 0.0, "Ga": 0.01}, "lowest_empty_state_shares": {"O": 0.31, "Si": 0.0, "Hf": 0.03, "Nb": 0.66, "Ga": 0.0}, "threshold_shift_V": 1.824, "largest_force_left_eV_per_angstrom": 0.217, "dopants": {"Ga": {"effective_coordination_number": 4.03, "oxygen_bond_angstrom": 1.855, "share_of_its_oxygens_on_Si": 0.75, "share_of_its_oxygens_on_Hf": 0.12}, "Nb": {"effective_coordination_number": 4.09, "oxygen_bond_angstrom": 1.883, "share_of_its_oxygens_on_Si": 0.15, "share_of_its_oxygens_on_Hf": 0.55}}, "Si_O_Si_bridges": 43, "oxygens_on_one_Si": 10, "O_O_bonds": 0}, "structure_from_the_learned_potentials": {"cell_angstrom": [10.5, 10.5, 29.0], "elements": "O O O Si O O Si Si O O O O O O Si O O Si Si O O O Si O O Si Si Si Si O O O Si Si O O O O O O O O O Si O Si O O O O O O Si Si Si O Si O Si O Si O O Si O Si Si O O O O O O O Hf O O O Hf O O O Hf O O O O Hf Hf Hf O Hf Hf Hf O Hf Hf O Hf O Hf Hf O O O Hf Hf O O O O O Hf O O O Hf O O O Hf Hf O Hf O Hf Hf O O O O O O O O O Hf O O O O O O O O Nb O O O Nb O Nb O O O O Nb O O O Nb O Ga Ga O Nb O O O O", "tags": "00101011101100111000011000001111010101111000110011001100011111110000110021212221121112122211212111211121221221111212221222212111111222112222121211111111111111111111111111", "positions_angstrom": [[1.993, 1.491, 8.642], [4.124, 2.274, 7.246], [2.009, 8.814, 12.734], [9.264, 4.665, 5.721], [8.706, 9.031, 9.948], [5.684, 2.677, 5.214], [4.481, 10.015, 9.286], [2.984, 3.7, 11.254], [7.898, 0.936, 9.893], [8.797, 4.752, 7.276], [7.029, 8.251, 11.954], [2.714, 9.376, 15.329], [2.145, 7.383, 7.706], [10.11, 0.345, 8.398], [6.933, 5.628, 10.113], [9.604, 7.743, 12.152], [3.168, 3.584, 9.639], [0.971, 0.713, 7.635], [4.201, 2.12, 5.64], [4.209, 0.537, 5.278], [8.827, 8.846, 5.731], [4.621, 1.035, 9.879], [8.671, 10.327, 8.987], [0.707, 1.694, 6.352], [6.186, 9.282, 5.71], [2.077, 8.446, 6.473], [9.853, 7.606, 6.041], [4.667, 9.713, 6.098], [4.686, 1.279, 11.495], [0.684, 8.099, 9.956], [7.074, 4.528, 11.335], [6.627, 4.752, 8.764], [0.854, 7.152, 8.67], [8.473, 3.745, 11.16], [7.365, 2.613, 7.345], [1.993, 6.148, 15.683], [4.688, 10.034, 7.687], [3.711, 0.218, 12.259], [0.776, 0.215, 14.131], [0.673, 5.734, 9.489], [10.243, 2.835, 13.869], [10.065, 7.369, 7.667], [2.804, 2.816, 5.067], [7.881, 3.848, 8.262], [6.197, 1.011, 11.984], [7.742, 0.998, 11.5], [1.689, 9.894, 7.078], [1.978, 3.761, 7.344], [3.203, 5.107, 12.154], [8.343, 6.358, 10.024], [3.549, 8.567, 5.798], [7.71, 10.076, 7.734], [3.214, 9.258, 11.718], [0.335, 3.856, 12.821], [2.926, 2.761, 8.212], [8.186, 3.61, 5.048], [1.425, 3.113, 5.958], [5.692, 9.132, 9.903], [8.537, 8.774, 11.558], [8.588, 10.295, 12.164], [5.701, 8.014, 11.08], [9.737, 4.559, 11.821], [4.153, 2.745, 11.861], [1.452, 9.306, 14.18], [9.304, 6.249, 5.304], [7.235, 2.443, 5.722], [7.643, 9.903, 6.124], [7.726, 0.898, 5.432], [8.742, 3.448, 9.582], [1.513, 3.273, 11.848], [0.268, 4.088, 5.388], [0.856, 7.983, 5.489], [8.358, 4.842, 23.899], [0.57, 7.92, 18.145], [1.814, 3.09, 23.523], [2.395, 10.157, 18.162], [8.356, 1.343, 23.895], [0.342, 10.091, 22.138], [9.729, 8.34, 22.425], [1.786, 1.325, 20.128], [7.428, 8.67, 19.717], [0.34, 3.092, 22.136], [2.025, 7.8, 16.779], [7.352, 4.768, 20.058], [8.759, 5.949, 14.376], [3.065, 10.097, 21.94], [4.874, 4.697, 20.307], [1.814, 10.09, 23.526], [1.815, 6.589, 23.519], [7.065, 6.59, 23.527], [10.038, 2.812, 19.021], [1.167, 3.3, 20.068], [4.48, 8.342, 22.422], [1.183, 9.887, 19.83], [3.109, 8.342, 23.892], [5.994, 10.051, 19.935], [6.598, 6.743, 19.994], [9.054, 8.027, 16.381], [7.061, 3.09, 23.524], [2.238, 8.353, 20.342], [6.316, 3.05, 19.767], [8.923, 4.692, 18.64], [0.666, 1.341, 23.952], [9.902, 10.422, 18.978], [3.109, 4.84, 23.89], [9.728, 1.34, 22.424], [8.804, 1.445, 18.124], [5.917, 8.344, 23.952], [5.59, 3.089, 22.134], [5.09, 8.272, 20.363], [4.689, 1.333, 20.305], [3.616, 1.393, 16.468], [3.382, 1.384, 18.726], [3.067, 6.592, 21.936], [4.936, 2.92, 18.202], [5.593, 6.592, 22.137], [4.476, 1.34, 22.424], [0.668, 4.843, 23.949], [6.116, 2.721, 15.368], [8.316, 10.091, 21.941], [7.064, 10.091, 23.524], [9.726, 4.841, 22.424], [8.359, 8.34, 23.897], [3.707, 4.877, 18.733], [0.668, 8.338, 23.95], [1.25, 6.777, 19.958], [9.083, 8.511, 18.5], [7.633, 3.195, 18.124], [9.622, 1.598, 16.427], [7.254, 1.209, 19.717], [10.22, 5.004, 20.217], [8.315, 6.591, 21.941], [0.343, 6.59, 22.13], [5.916, 4.84, 23.949], [5.559, 6.332, 18.284], [2.455, 3.198, 18.442], [4.48, 4.84, 22.42], [5.914, 1.34, 23.95], [3.062, 3.086, 21.937], [3.107, 1.342, 23.9], [2.222, 4.975, 20.186], [8.312, 3.094, 21.94], [10.12, 8.232, 20.335], [5.595, 10.092, 22.131], [5.751, 9.941, 15.425], [10.135, 6.28, 15.299], [0.883, 5.165, 13.736], [5.655, 6.556, 10.407], [3.399, 3.665, 14.623], [4.613, 3.048, 16.09], [7.812, 10.036, 17.434], [2.918, 5.328, 14.034], [4.377, 8.159, 12.004], [8.526, 10.394, 14.68], [8.292, 6.631, 18.702], [3.144, 9.417, 10.075], [5.204, 6.686, 16.378], [8.406, 2.373, 11.993], [5.014, 10.4, 18.147], [6.679, 7.432, 15.697], [7.72, 9.237, 15.754], [9.874, 5.308, 16.888], [9.926, 1.265, 14.684], [10.054, 6.666, 10.702], [4.428, 4.878, 16.686], [4.256, 10.067, 16.393], [2.599, 6.499, 18.287], [4.122, 8.137, 16.922], [0.659, 8.12, 15.013], [4.368, 6.405, 14.61]]}, "structure_after_r2SCAN": {"cell_angstrom": [10.5, 10.5, 29.0], "elements": "O O O Si O O Si Si O O O O O O Si O O Si Si O O O Si O O Si Si Si Si O O O Si Si O O O O O O O O O Si O Si O O O O O O Si Si Si O Si O Si O Si O O Si O Si Si O O O O O O O Hf O O O Hf O O O Hf O O O O Hf Hf Hf O Hf Hf Hf O Hf Hf O Hf O Hf Hf O O O Hf Hf O O O O O Hf O O O Hf O O O Hf Hf O Hf O Hf Hf O O O O O O O O O Hf O O O O O O O O Nb O O O Nb O Nb O O O O Nb O O O Nb O Ga Ga O Nb O O O O", "tags": "00101011101100111000011000001111010101111000110011001100011111110000110021212221121112122211212111211121221221111212221222212111111222112222121211111111111111111111111111", "positions_angstrom": [[1.993, 1.491, 8.642], [4.124, 2.274, 7.246], [2.081, 9.085, 12.592], [9.264, 4.665, 5.721], [8.69, 9.022, 9.944], [5.684, 2.677, 5.214], [4.62, 10.006, 9.263], [3.227, 3.739, 11.132], [7.979, 0.935, 9.922], [8.797, 4.752, 7.276], [7.004, 8.255, 11.968], [3.534, 9.474, 14.927], [2.145, 7.383, 7.706], [10.11, 0.345, 8.398], [7.026, 5.534, 10.231], [9.599, 7.742, 12.174], [3.358, 3.592, 9.545], [0.971, 0.713, 7.635], [4.201, 2.12, 5.64], [4.209, 0.537, 5.278], [8.827, 8.846, 5.731], [4.948, 0.988, 9.868], [8.688, 10.315, 8.974], [0.707, 1.694, 6.352], [6.186, 9.282, 5.71], [2.077, 8.446, 6.473], [9.853, 7.606, 6.041], [4.667, 9.713, 6.098], [4.96, 1.314, 11.456], [0.693, 8.127, 9.943], [7.297, 4.413, 11.416], [6.656, 4.702, 8.875], [0.854, 7.152, 8.67], [8.733, 3.721, 11.132], [7.365, 2.613, 7.345], [2.614, 6.448, 15.342], [4.688, 10.034, 7.687], [4.076, 0.179, 12.224], [1.708, 0.669, 14.233], [0.684, 5.727, 9.466], [10.65, 3.162, 13.852], [10.065, 7.369, 7.667], [2.804, 2.816, 5.067], [7.881, 3.848, 8.262], [6.444, 1.262, 12.06], [7.952, 1.042, 11.525], [1.689, 9.894, 7.078], [1.978, 3.761, 7.344], [3.551, 5.187, 11.886], [8.358, 6.381, 10.109], [3.549, 8.567, 5.798], [7.71, 10.076, 7.734], [3.343, 9.344, 11.613], [0.664, 4.111, 12.699], [2.926, 2.761, 8.212], [8.186, 3.61, 5.048], [1.425, 3.113, 5.958], [5.702, 8.94, 9.831], [8.519, 8.736, 11.535], [8.58, 10.23, 12.21], [5.713, 7.905, 11.076], [9.95, 4.654, 11.751], [4.323, 2.745, 11.778], [2.045, 9.631, 14.11], [9.304, 6.249, 5.304], [7.235, 2.443, 5.722], [7.643, 9.903, 6.124], [7.726, 0.898, 5.432], [8.842, 3.454, 9.537], [1.757, 3.409, 11.736], [0.268, 4.088, 5.388], [0.856, 7.983, 5.489], [9.122, 4.897, 23.533], [1.266, 8.082, 17.866], [2.578, 3.144, 23.157], [3.094, 10.124, 17.765], [9.12, 1.398, 23.528], [1.107, 10.146, 21.772], [10.493, 8.395, 22.058], [2.499, 1.354, 19.704], [8.071, 8.735, 19.346], [1.105, 3.147, 21.77], [2.765, 8.074, 16.535], [8.03, 4.816, 19.749], [9.372, 5.874, 14.401], [3.83, 10.152, 21.574], [5.565, 4.774, 19.934], [2.579, 10.145, 23.159], [2.579, 6.644, 23.153], [7.83, 6.645, 23.161], [10.665, 2.838, 18.852], [1.894, 3.338, 19.696], [5.245, 8.397, 22.055], [1.859, 9.904, 19.441], [3.873, 8.397, 23.525], [6.635, 10.103, 19.547], [7.263, 6.778, 19.609], [9.67, 8.022, 16.121], [7.826, 3.145, 23.158], [2.865, 8.387, 20.082], [6.957, 3.117, 19.374], [9.609, 4.729, 18.363], [1.43, 1.396, 23.585], [10.549, 10.466, 18.717], [3.873, 4.895, 23.523], [10.493, 1.395, 22.058], [9.448, 1.49, 17.907], [6.682, 8.399, 23.585], [6.355, 3.144, 21.767], [5.745, 8.332, 19.994], [5.347, 1.39, 19.92], [4.295, 1.44, 16.081], [4.069, 1.427, 18.305], [3.832, 6.647, 21.569], [5.588, 2.992, 17.813], [6.357, 6.647, 21.771], [5.24, 1.395, 22.058], [1.432, 4.898, 23.583], [6.62, 2.954, 14.896], [9.081, 10.146, 21.574], [7.828, 10.146, 23.157], [10.491, 4.896, 22.058], [9.123, 8.395, 23.531], [4.389, 4.982, 18.358], [1.432, 8.393, 23.584], [1.914, 6.82, 19.574], [9.736, 8.564, 18.18], [8.299, 3.255, 17.804], [10.331, 1.78, 16.29], [7.886, 1.266, 19.428], [10.945, 5.07, 19.886], [9.08, 6.646, 21.575], [1.107, 6.645, 21.763], [6.681, 4.895, 23.582], [6.255, 6.382, 17.902], [3.134, 3.262, 18.05], [5.244, 4.895, 22.053], [6.679, 1.395, 23.584], [3.826, 3.141, 21.57], [3.872, 1.397, 23.533], [2.921, 5.035, 19.815], [9.077, 3.149, 21.573], [10.783, 8.269, 19.996], [6.359, 10.146, 21.765], [6.605, 10.144, 15.003], [10.768, 6.436, 15.169], [1.354, 5.43, 13.495], [5.711, 6.383, 10.592], [3.817, 3.879, 14.352], [5.134, 3.189, 15.673], [8.521, 10.108, 17.076], [3.434, 5.559, 13.726], [4.329, 8.084, 11.926], [9.528, 10.488, 14.498], [8.984, 6.67, 18.414], [3.218, 9.56, 10.016], [5.921, 6.772, 15.956], [8.841, 2.324, 11.945], [5.72, 10.502, 17.736], [7.361, 7.579, 15.292], [8.488, 9.358, 15.367], [10.714, 5.423, 16.75], [10.684, 1.543, 14.56], [10.111, 6.696, 10.684], [5.047, 4.986, 16.339], [5.07, 10.177, 15.931], [3.304, 6.635, 17.946], [4.918, 8.268, 16.534], [1.287, 8.53, 15.049], [5.026, 6.479, 14.272]]}, "run_times": ["melt and quench of 2 cells with the learned potential PET-MAD, 64 runs (170 atoms): 2,083 to 6,668 s each on 4 vCPUs (AMD EPYC, Intel Xeon).", "r²SCAN relaxation, 128 runs (170 atoms): 102 to 1,479 s each on 16 vCPUs (AMD EPYC, Intel Xeon).", "HSE06 single point, 4 runs (170 atoms): 487 to 857 s each on 16 vCPUs (AMD EPYC, Intel Xeon)."]}